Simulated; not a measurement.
{"subject": "Diffusion of one Ru adatom on Ru(0001)", "series": ["Adatoms on Ru(0001), in which the adatom changes", "Ru adatoms on metals' close-packed faces, in which the substrate's metal changes", "Metals' own adatoms on metals' close-packed faces, in which the metal changes"], "substrate": "The cell has Ru₆₄ and one adatom, in 10.79 × 10.79 Å at 60°, and is 21.9 Å high. It was cut from the hcp crystal (a = 2.697 Å in r²SCAN+rVV10, and r²SCAN+rVV10's c/a of 1.577), with close-packed rows along x, and its lowest 32 atoms are held. The clean slab was relaxed in each semilocal method, also from one random shake, which found nothing lower by over 0.02 eV. No other reconstruction was tried, whatever the real face does.", "method": {"r²SCAN+rVV10": "Plane-wave PAW in the DFT code, with a cutoff of 450 eV (the middle of a smooth one), 3 × 3 k-points centred on Γ, Gaussian smearing of 0.15 eV extrapolated to zero, and a dipole correction. Spin is collinear, with a free moment. Each site and saddle is converged to 0.03 eV/Å on DFT's own forces, and each saddle's DFT curvature along its path is negative or nearly zero, unless a doubt says otherwise. Forces had an SCF tolerance of 1e-6 eV an atom, which is looser than the default. Each energy had the default, and the program's search for lower electronic states.", "PBEsol": "Converged in the same way at its own lattice constant (-0.2%), with a cutoff of 420 eV. Its points began at r²SCAN+rVV10's, and it had no search of its own for other sites or paths.", "RPBE": "Converged in the same way at its own lattice constant (+1.4%), with a cutoff of 420 eV. Its points began at r²SCAN+rVV10's, and it had no search of its own for other sites or paths.", "search": "The learned potential PET-MAD-S v1.6.0 and then PET-OMat-S v1.0.0, corrected to this case's 16 r²SCAN+rVV10 points, proposed the structures. From 6 unlike places it found 2 sites and traced 2 paths between sites, and 1 exchange with one surface atom, of which DFT followed the lowest if it came within about 0.6 eV of the hops. Every energy here is DFT's, but which sites a saddle joins, and the stability of each point in other directions, rest on that corrected potential.", "left_out": "The energies have no zero-point or thermal part, and no spin–orbit coupling. The cell is neutral, and the surface has no defects but those named."}, "known_errors": ["Against 87 measured barriers on flat faces, mostly of metals, r²SCAN+rVV10's median error is 26% (0.08 eV), more often too high than too low, which misses our mark of 20%. Between cases that share an adatom or a substrate and differ by over 0.1 eV, it has the right order in 169 of 186 pairs, with a mean error of 47% of the mean difference. The measurements have errors too, and those of different laboratories sometimes differ severalfold. On the 67 that all three have, the median errors are 25% in r²SCAN+rVV10, 26% in PBEsol and 19% in RPBE.", "Against 26 measured adsorption energies of metal atoms, nearly all on metals, r²SCAN+rVV10's median error is 26% (0.53 eV; always guessing the measured median gives 15%), and it binds too strongly in 21. That misses our mark of 10%.", "A harder search from other starts, begun on another potential, was made for 24 random cases of this sort. It changed none of 31 barriers by over 0.03 eV, and 2 more had a value in only one of the searches. Rearranged structures are only met by chance, and it met one over 0.1 eV below the usual search's lowest in 1 of those cases. In one its lowest site was 1.6 eV (20%) higher.", "In 15 random cases on flat metals, two more layers with a finer k-mesh and more vacuum changed barriers by a mean of 0.01 eV (2% of their mean size) and at most 0.03 eV, and adsorption energies by a mean of 0.04 eV (1% or less of their mean size) and at most 0.14 eV. In 1 case the larger cell gave no barrier. In one more the two cells' lowest sites were unlike structures, 2.8 eV apart.", "In 11 random cases on flat metals, a wider cell changed barriers by a mean of 0.01 eV (3% of their mean size) and at most 0.07 eV, and adsorption energies by a mean of 0.04 eV (1% of their mean size) and at most 0.11 eV. In one more the two cells' lowest sites were unlike structures, 1.1 eV apart."], "meanings": "An adsorption energy is from the clean slab and the free atom, and is negative where the atom binds. A barrier for hopping is the highest saddle on the lowest route that was found from the adatom's lowest site to a copy of it, less that site's energy. A structure counts as rearranged, and not as a site, if an atom of the slab has left its place, or if the adatom lies over 2 Å below where it would touch the slab from above (by covalent radii).", "energies_eV": {"barrier for hopping, in the easiest direction": {"r²SCAN+rVV10": 0.437, "PBEsol": 0.582, "RPBE": 0.524}, "adsorption energy": {"r²SCAN+rVV10": -5.267, "PBEsol": -6.246, "RPBE": -4.788}}, "agreement_between_methods": ["The barrier for hopping spans 0.145 eV among these 3 methods, or 28% of their mean size.", "The adsorption energy spans 1.458 eV among these 3 methods, or 27% of their mean size.", "They agree on the sign of each energy that more than one of them gives."], "rates_per_second": {"about": "At 25, 100, 250 and 400 °C, for crossing one copy of that saddle from the site that its barrier counts from, by transition-state theory with no tunnelling or recrossing. Every method takes r²SCAN+rVV10's prefactors, which treat the adatom alone, on a held slab, as a quantum harmonic oscillator. The prefactors haven't been checked against measurements, and an error of 0.1 eV in a barrier changes a rate 49-fold at 25 °C and 5.6-fold at 400 °C.", "hopping, in the easiest direction": {"prefactor": "3.2e12, 3.2e12, 3.1e12, 3.1e12 (from vibrations of 3.2, 3.2 and 5.0 THz at the site, and 3.2 and 5.3 THz across the saddle)", "r²SCAN+rVV10": "1.3e5, 3.9e6, 1.9e8, 1.7e9", "PBEsol": "4.6e2, 4.3e4, 7.8e6, 1.4e8", "RPBE": "4.4e3, 2.6e5, 2.8e7, 3.7e8", "fastest_over_slowest": "2.8e2, 91, 25, 12"}}, "routes_in_r²SCAN+rVV10": {"barrier for hopping, in the easiest direction": "Routes of this height span the whole plane. On the corrected potential one of them has 2 moves, of 1.6 and 1.6 Å, and advances by (1.4, 2.3) Å."}, "sites_and_saddles_in_r²SCAN+rVV10": {"lowest site": {"place": "an hcp hollow (above an atom of the second layer)", "nearest_neighbours_A": "3 Ru at 2.38", "height_over_the_clean_slab's_outermost_atom_A": 1.74, "most_displaced_atom_of_the_slab": "Ru, by 0.15 Å", "adatom's_Bader_charge_e": -0.03, "adatom's_Hirshfeld_moment_muB": 1.16, "cell's_moment_muB": 2.01, "change_in_the_work_function_eV": -0.45, "atoms_around_the_adatom_A": "Ru 0.00 0.00 0.00; Ru 0.00 1.69 -1.67; Ru 1.47 -0.85 -1.67; Ru -1.47 -0.85 -1.67; Ru 2.71 1.56 -1.73; Ru -2.71 1.56 -1.73; Ru 0.00 -3.13 -1.73; Ru 0.00 0.00 -3.80"}, "saddle of the hop": {"energy_over_the_lowest_site_eV": 0.437, "place": "0.3 Å from a bridge", "nearest_neighbours_A": "2 Ru at 2.39, 1 Ru at 2.70", "height_over_the_clean_slab's_outermost_atom_A": 1.91, "most_displaced_atom_of_the_slab": "Ru, by 0.11 Å", "adatom's_Bader_charge_e": 0.06, "adatom's_Hirshfeld_moment_muB": 2.1, "cell's_moment_muB": 2.75, "change_in_the_work_function_eV": -0.47, "adatom's_rough_share_of_the_motion_along_the_path": 0.92, "atoms_around_the_adatom_A": "Ru 0.00 0.00 0.00; Ru 1.45 0.32 -1.87; Ru -1.45 0.32 -1.87; Ru 0.00 -1.98 -1.84; Ru 0.00 2.67 -1.88; Ru 2.70 -2.01 -1.90; Ru -2.70 -2.01 -1.90; Ru 0.00 1.12 -3.98"}, "other site 1": {"energy_over_the_lowest_site_eV": 0.401, "place": "an fcc hollow (above no atom of the second layer)", "nearest_neighbours_A": "2 Ru at 2.46, 1 Ru at 2.47", "height_over_the_clean_slab's_outermost_atom_A": 1.93, "most_displaced_atom_of_the_slab": "Ru, by 0.08 Å", "adatom's_Bader_charge_e": 0.07, "adatom's_Hirshfeld_moment_muB": 2.14, "cell's_moment_muB": 2.26, "change_in_the_work_function_eV": -0.48, "atoms_around_the_adatom_A": "Ru 0.00 0.00 0.00; Ru -1.39 0.80 -1.87; Ru 1.39 0.80 -1.87; Ru 0.00 -1.61 -1.87; Ru 0.00 3.11 -1.91; Ru -2.70 -1.56 -1.91; Ru 2.70 -1.56 -1.91"}}, "clean_surface": {"work_function_eV": {"r²SCAN+rVV10": 5.15, "PBEsol": 5.18, "RPBE": 4.85}, "top_layer's_d_band_centre_from_the_Fermi_level_eV": {"r²SCAN+rVV10": {"Ru": -1.57}}}, "free_atom": {"moment_muB": {"r²SCAN+rVV10": 4.0, "PBEsol": 4.0, "RPBE": 4.0}}, "notes_on_the_results": {"doubts": ["The methods give the adatom unlike spins at its lowest site, with 1.2 μB in r²SCAN+rVV10, 0.0 μB in PBEsol and 0.0 μB in RPBE."]}, "run_times": ["r²SCAN+rVV10 relaxation of a bulk metal in the DFT code (2 atoms): 12 s on 8 vCPUs (AMD EPYC).", "r²SCAN+rVV10 relaxation of a clean slab (64 atoms): 898 s on 16 vCPUs (AMD EPYC).", "search for sites and paths on the learned potential PET-MAD-S v1.6.0 (65 atoms): 177 s on 8 vCPUs (AMD EPYC).", "r²SCAN+rVV10 single points that steer the search in the DFT code, 2 runs (65 atoms): 136 to 347 s each on 16 vCPUs (AMD EPYC).", "search for sites and paths on the learned potential PET-MAD-S v1.6.0, corrected to the DFT points so far, 4 runs (65 atoms): 65 to 278 s each on 8 vCPUs (AMD EPYC).", "r²SCAN+rVV10 points that settle a minimum, and its search for lower states, in the DFT code, 2 runs (65 atoms): 640 to 707 s each on 16 vCPUs (AMD EPYC).", "r²SCAN+rVV10 points that settle a saddle, and its search for lower states, in the DFT code, 2 runs (65 atoms): 311 to 820 s each on 16 vCPUs (AMD EPYC).", "search for sites and paths on the learned potential PET-OMat-S v1.0.0, corrected to the DFT points so far, 2 runs (65 atoms): 87 to 90 s each on 8 vCPUs (AMD EPYC).", "r²SCAN+rVV10 single point of a clean slab, with the search for lower states, in the DFT code (64 atoms): 752 s on 16 vCPUs (AMD EPYC).", "r²SCAN+rVV10 states of a free atom in the DFT code (1 atoms): 40 s on 8 vCPUs (AMD EPYC).", "r²SCAN+rVV10 single points for the adatom's vibrations in the DFT code, 2 runs (65 atoms): 314 to 330 s each on 16 vCPUs (AMD EPYC).", "PBEsol relaxation of a bulk metal in the DFT code (2 atoms): 8 s on 8 vCPUs (AMD EPYC).", "PBEsol relaxation of a clean slab, 2 runs (64 atoms): 13 to 207 s each on 16 vCPUs (AMD EPYC).", "PBEsol single point of a clean slab, with the search for lower states, in the DFT code (64 atoms): 151 s on 16 vCPUs (AMD EPYC).", "PBEsol states of a free atom in the DFT code (1 atoms): 14 s on 8 vCPUs (AMD EPYC).", "PBEsol points that settle a minimum, and its search for lower states, in the DFT code (65 atoms): 238 s on 16 vCPUs (AMD EPYC).", "PBEsol points that settle a saddle, and its search for lower states, in the DFT code (65 atoms): 472 s on 16 vCPUs (AMD EPYC).", "RPBE relaxation of a bulk metal in the DFT code (2 atoms): 8 s on 8 vCPUs (AMD EPYC).", "RPBE relaxation of a clean slab, 2 runs (64 atoms): 14 to 187 s each on 16 vCPUs (AMD EPYC).", "RPBE single point of a clean slab, with the search for lower states, in the DFT code (64 atoms): 196 s on 16 vCPUs (AMD EPYC).", "RPBE states of a free atom in the DFT code (1 atoms): 16 s on 8 vCPUs (AMD EPYC).", "RPBE points that settle a minimum, and its search for lower states, in the DFT code (65 atoms): 238 s on 16 vCPUs (AMD EPYC).", "RPBE points that settle a saddle, and its search for lower states, in the DFT code (65 atoms): 291 s on 16 vCPUs (AMD EPYC)."]}